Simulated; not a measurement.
{"formula": "HfNb3V8", "space_group": "P3m1", "property": "plasma frequency and Fermi velocity", "method": {"name": "r²SCAN", "program": "The DFT code and BoltzTraP2 26.3.1", "known_error": "In our tests on 28 metals, its plasma frequencies missed the measured ones by 13% in the median and were mostly too high, most of all in the magnets Fe and FeSn, at 1.7 and 2.6 times the measured."}, "notes": ["BoltzTraP2 interpolated the bands from 991 irreducible k-points. The sums over the Fermi surface are at 300 K, without spin–orbit coupling. The plasma frequency is Drude's, unscreened. All electrons are taken to have one mean free path λ, which isn't calculated. Correlations that make electrons heavier are left out."], "values": {"plasma_frequency_eV": 2.52, "rms_fermi_velocity_1e5_m_per_s": 1.7, "resistivity_times_mean_free_path_1e-16_ohm_m2": 14.4, "lowest_plasma_frequency_eV": 2.45, "highest_plasma_frequency_eV": 2.56, "resistivity_times_mean_free_path_along_best_axis_1e-16_ohm_m2": 13.6, "resistivity_times_mean_free_path_along_worst_axis_1e-16_ohm_m2": 16.3}, "structure": {"cell": {"a": 5.11, "c": 8.121}, "sites": [["Hf", "1a", 0, 0, 0], ["Nb", "1a", 0, 0, 0.3776], ["Nb", "1b", "1/3", "2/3", 0.4989], ["Nb", "1b", "1/3", "2/3", 0.8726], ["V", "1c", "2/3", "1/3", 0.4372], ["V", "1c", "2/3", "1/3", 0.9366], ["V", "3d", 0.497, 0.503, 0.1899], ["V", "3d", 0.8359, 0.1641, 0.6833]], "relaxed_in": "r²SCAN", "starting_structure": "a calculated one from the Open Quantum Materials Database"}, "ground_state": {"method": "r²SCAN", "program": "dft", "energy_above_hull_meV_per_atom": 6, "magnetic_order": "none"}, "notes_on_the_results": {"notes": ["The plasma frequency is 2.56 eV in the ab plane and 2.45 along c, with a root mean square of 2.52. On their own k-mesh, these sums have 1.29 states per eV and atom at the Fermi level.", "The resistivity times λ is 13.6 × 10⁻¹⁶ Ω m² in the ab plane and 16.3 along c, with a harmonic mean of 14.4."]}, "run_times": {"this_property": ["r²SCAN single point with band energies (12 atoms, 288 k-points, bands at 54 k-points): 37 s on 4 vCPUs (AMD EPYC).", "r²SCAN single point with band energies, 6 runs (12 atoms, 288 k-points): from 28 s (bands at 147 k-points) to 93 s (bands at 991 k-points) on 16 vCPUs (AMD EPYC), summing to 4.2 min.", "BoltzTraP2, band interpolation and Boltzmann transport, 4 runs (12 atoms): from 4 s (9 bands, 54 irreducible k-points) to 10 s (10 bands, 991 irreducible k-points) on 4 vCPUs (AMD EPYC), summing to 24 s.", "Together these used 70 vCPU-minutes."]}}